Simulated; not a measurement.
{"property": "capture of carriers at a defect's level", "host": "SiGe, ordered as zinc blende (the real alloy is random)", "formula": "SiGe", "space_group": "F-43m", "defect": "an interstitial Mn", "symbol": "Mn_i", "level": "(+1/0)", "series": ["Capture at the levels of Mn_i in SiGe, ordered as zinc blende (the real alloy is random)", "Capture at the (+1/0) level of Mn_i in SiGe, ordered as zinc blende (the real alloy is random), alone and with a neighbouring defect", "Capture at the (+1/0) level of interstitials in SiGe, ordered as zinc blende (the real alloy is random)", "Capture at the (+1/0) level of interstitial Mn, in several hosts"], "method": "Every value is calculated by DFT, and not measured, in our plane-wave PAW DFT code. Each is under its method's name: the screened hybrid HSE06; DD-r²SCAN, which is r²SCAN with a share of 1/ε∞ = 0.081 of unscreened exact exchange; the middle-range hybrid HISS; or plain r²SCAN, whose gap is too narrow. The cell has 216 sites, on r²SCAN's lattice, with a shifted 2×2×2 k-mesh and smooth cutoffs centred on 360 eV (HSE06 and HISS) and 480 eV (DD-r²SCAN and r²SCAN). The defect's runs and the band edges take large frozen cores for Ge. Each charge's start came from a search of many sites, shapes and spins in r²SCAN and HSE06. HSE06 relaxed those starts. To find two states that a downhill path joins, one charge's structure is then given the other charge and relaxed. Each method relaxed both states at those spins, and followed each along the line through the minima, with closed shells kept unpolarised. Lower electronic states were searched for at both minima's structures, and not at the other points. The points take a looser SCF tolerance than the default, which moved a test's energy by under 0.2 meV. Where the carrier leaves its orbital on the defect, the difference of the two curves is extended as a straight line. Levels have Kumagai and Oba's correction (Phys. Rev. B 89, 195205), and count from that method's own band edges. Cross-sections follow Alkauskas, Yan and Van de Walle (Phys. Rev. B 90, 075202), on each method's anharmonic curves. All take HSE06's electron–phonon coupling with the bands within 26 meV of the edge, uncorrected for the cell's charge, and a point charge's Sommerfeld factor at HSE06's harmonic mean mass. That analysis is by our own code. There is no spin–orbit coupling, dispersion term, vibrational entropy or narrowing of the gap by vibrations.", "lab_check": {"result": "This kind missed most of the marks that were set before it was compared with measurements. Only its levels passed. The figures are HSE06's, mostly for Si, Ge and GaN, and no gate oxide or silicon nitride was checked.", "levels": "Passed in HSE06 and DD-r²SCAN, and missed in the other two. 55 of 57 were found, and missed by 0.13 eV on average (10% of the gap), and by up to 0.67. DD-r²SCAN's missed by 0.13, HISS's by 0.18 and r²SCAN's by 0.28. Differences within a host missed by 0.14 eV, which is 90% of their mean size, though those over 0.2 eV had the right sign in 93% of pairs. The only three in oxides (Ga₂O₃ and ZnO) were all about 0.4 eV too shallow (34 to 71% of their depth). HSE06's gaps of GaN and AlN are 8% too narrow, and the other hybrids' 5 to 16% too wide. Oxides' gaps may be further off.", "relaxation_energies": "Missed. 20 were too large by 0.17 eV on average (53% of the measured mean), as an offset and not a factor, and the other hybrids' were larger still. In GaN about 0.07 eV of that comes from how the measured ones are defined. Changes within a host were good to 28%, and those over 0.1 eV had the right sign in 96% of pairs. Ten phonon energies were 37% too low, largely as they leave out the ions beyond the cell.", "light": "Missed. All 16 energies were too low, by 0.45 eV on average (17%; DD-r²SCAN's missed by 12% and HISS's by 11%) and by up to 1.3 in ZnO, though changes over 0.2 eV within a host all had the right sign. Ten widths in GaN were within 11% on average, but their order was unreliable.", "cross_sections": "Missed badly. 30 of 44 got a value. The 16 that release under three times their relaxation energy were off by a median factor of 10, and by up to 10⁵. The other 14 were off by a median factor of about 6,000, and by up to 10¹⁰ or more, nearly all too low, as were all 7 at attractive centres.", "barriers": "Missed. The cross-sections' own had a value for only 11, which missed by 0.02 eV on average, or as much as their size. Of the 16 classical barriers on the curves, 8 were under 0.1 eV, and the rest were 0.12 to 2.3 eV. So a high barrier or a small cross-section here doesn't show that the real capture is slow."}, "known_error": "A random sample, of 69 levels of 25 defects, was repeated in HSE06 in a cell about twice as large, at one k-point. In gaps over 2 eV the levels moved by 0.3% of the gap on average, the relaxation energies by 1.5% of their mean and the barriers by 5% of theirs. In narrower gaps those were 1.3%, 7% and 27%, the last mostly in a few cases. Cross-sections typically moved under twofold, but at worst by over 10⁵ (in Ge). By the later, fuller set of those repeats, about one in nine distances between the minima, and one in seven Huang–Rhys factors, moved by 10% or more. Searching 26 crossings in all coordinates changed their barriers by about 20% of their mean, and lowered 5 by over 0.1 eV. In a small cell, VASP's HSE06 repeated 172 sums of the two relaxation energies to 0.3% of their mean in the wider gaps, and to 0.5% in the narrower. In one more it ended in another electronic state, and was 55% higher. A barrier that rests on an extended curve is rough. Searching 47 defects again, with three times the random moves, found a state that was over 0.1 eV lower at 5 of their 154 stable charges (3%), all in oxides.", "definitions": "Q is the mass-weighted distance along the straight line from the higher charge's minimum (x = 0) to the lower's (x = 1). A charge's relaxation energy is its energy at the other's structure above its own minimum. Its phonon energy is from the cell's curvature along Q about that minimum, and its Huang–Rhys factor counts the phonons in its relaxation. A barrier on the curves is the least classical energy at which the two states meet, with the carrier at its band's edge. Tunnelling or a crossing off the line can make a real activation energy far lower, and a repulsive centre's field adds to it. Marcus's is (released − λ)²/4λ, for the mean relaxation energy λ, where the two are within twofold. A capture is inverted if it releases more than the final charge's relaxation energy. Light's energies are vertical ones, between the level and that band's edge. They're given where they lie in the gap and both charges keep the carrier on the defect, and don't show that it glows. A width is at half height, for a Gaussian. It takes one vibration along the line for all those in the cell, and so is narrower than they would give wherever soft and stiff ones both take part. A cross-section is for direct capture by many phonons alone, into one final structure, and is the coefficient over √(3kT/m), with the density-of-states mass. It leaves out capture through excited or hydrogen-like states, other vibrations, Auger capture and light, so a real one can be far larger. The carrier is taken to be in its band, though many oxides trap holes by themselves. A host's atom between the sites, with an empty site beside it, has sometimes just swung aside by about 1 Å, with its bonds whole. A small v is a vacancy.", "notes_with_values_in_HSE06_unless_they_name_another_method": ["Some of these results are doubtful; see the notes after them."], "band_gap_eV": {"HSE06": 1.09, "DD-r²SCAN": 1.1, "HISS": 1.35, "r²SCAN": 0.77}, "level_above_valence_band_eV": {"HSE06": 0.99, "DD-r²SCAN": 0.81, "HISS": 1.36, "r²SCAN": 0.5}, "distance_between_the_minima_u½Å": {"HSE06": 1.62, "DD-r²SCAN": 1.69, "HISS": 1.56, "r²SCAN": 1.68}, "longest_move_of_an_atom_Å": {"HSE06": 0.08, "DD-r²SCAN": 0.09, "HISS": 0.08, "r²SCAN": 0.09}, "states": [{"charge": 1, "net_spin_μB": 4, "structure_in_HSE06": "One Mn lies between the sites, with 4 Si at 2.40 to 2.52 Å and 6 Ge at 2.81 to 2.83 Å.", "relaxation_energy_eV": {"HSE06": 0.09, "DD-r²SCAN": 0.1, "HISS": 0.1, "r²SCAN": 0.08}, "phonon_energy_meV": {"HSE06": 17, "DD-r²SCAN": 17, "HISS": 18, "r²SCAN": 16}, "Huang_Rhys_factor": {"HSE06": 5.3, "DD-r²SCAN": 5.7, "HISS": 5.3, "r²SCAN": 5.3}}, {"charge": 0, "net_spin_μB": 3, "structure_in_HSE06": "One Mn lies between the sites, with 4 Si at 2.43 to 2.53 Å and 6 Ge at 2.77 to 2.85 Å.", "relaxation_is_a_rough_one_from_an_extended_curve_in": "HISS", "relaxation_energy_eV": {"HSE06": 0.08, "DD-r²SCAN": 0.1, "HISS": 0.1, "r²SCAN": 0.09}, "phonon_energy_meV": {"HSE06": 17, "DD-r²SCAN": 18, "HISS": 18, "r²SCAN": 17}, "Huang_Rhys_factor": {"HSE06": 4.7, "DD-r²SCAN": 5.4, "HISS": 5.3, "r²SCAN": 5.1}}], "electron_capture": {"reaction": "Mn_i(+1) + e⁻ → Mn_i(0)", "centre": "attractive", "energy_released_eV": {"HSE06": 0.1, "DD-r²SCAN": 0.29, "HISS": -0.01, "r²SCAN": 0.27}, "barrier_rests_on_an_extended_curve_in": "HSE06, DD-r²SCAN, HISS and r²SCAN", "barrier_on_the_curves_eV": {"HSE06": 0.0, "DD-r²SCAN": 0.11, "HISS": 0.03, "r²SCAN": 0.11}, "Marcus's_barrier_eV": {"HSE06": 0.0, "DD-r²SCAN": 0.1, "HISS": 0.03, "r²SCAN": 0.11}, "emitted_light_eV": {"DD-r²SCAN": 0.19, "r²SCAN": 0.19}, "its_width_at_0_K_eV": {"DD-r²SCAN": 0.09}, "absorbed_light_that_frees_the_carrier_eV": {"HSE06": 0.19, "DD-r²SCAN": 0.38, "HISS": 0.08, "r²SCAN": 0.36}, "doubts_on_the_cross_section": "A value over 1.3e-13 cm² passes what s-wave scattering allows at 300 K, so it only shows that the capture is very fast.", "direct_multiphonon_cross_section_at_300_K_cm²": {"HSE06": 3.3e-13, "DD-r²SCAN": 2.4e-14, "HISS": 1.3e-14, "r²SCAN": 2.5e-14}, "its_range_among_the_hybrids_in_decades": 1.4, "in_HSE06": {"coupling_eV_per_u½Å": 0.032, "coupling_taken_at": "Mn_i(0)", "Sommerfeld_factor_at_300_K": 6.7, "coefficient_at_300_K_cm³_per_s": 6.7e-06, "cross_section_cm²": {"150 K": 8e-13, "450 K": 1.9e-13}, "its_activation_energy_near_300_K_eV": -0.03}}, "hole_capture": {"reaction": "Mn_i(0) + h⁺ → Mn_i(+1)", "centre": "neutral", "energy_released_eV": {"HSE06": 0.99, "DD-r²SCAN": 0.81, "HISS": 1.36, "r²SCAN": 0.5}, "barrier_rests_on_an_extended_curve_in": "HSE06, DD-r²SCAN, HISS and r²SCAN", "barrier_on_the_curves_eV": {"HSE06": "over 2.5", "DD-r²SCAN": 2.25, "HISS": "over 2.5", "r²SCAN": 0.79}, "Marcus's_barrier_eV": {"HSE06": 2.39, "DD-r²SCAN": 1.34, "HISS": "over 2.5", "r²SCAN": 0.51}, "emitted_light_eV": {"HSE06": 0.9, "DD-r²SCAN": 0.72, "HISS": 1.27, "r²SCAN": 0.41}, "its_width_at_0_K_eV": {"HSE06": 0.08, "DD-r²SCAN": 0.08, "HISS": 0.09, "r²SCAN": 0.08}, "absorbed_light_that_frees_the_carrier_eV": {"HSE06": 1.07, "DD-r²SCAN": 0.91, "r²SCAN": 0.58}, "doubts_on_the_cross_section": "In HSE06 the capture releases over three times its relaxation energy, where one vibration gives far too little, and other routes usually take over.", "direct_multiphonon_cross_section_at_300_K_cm²": {"HSE06": "under 1e-24", "DD-r²SCAN": "under 1e-24", "HISS": "under 1e-24", "r²SCAN": 8.5e-23}, "in_HSE06": {"coupling_eV_per_u½Å": 0.012, "coupling_taken_at": "Mn_i(0)", "Sommerfeld_factor_at_300_K": 1.0}}, "agreement_between_methods": {"the_level_lies": {"in the gap's upper half": "HSE06, DD-r²SCAN and r²SCAN", "outside the gap": "HISS"}, "the_lower_barrier_on_the_curves_is": {"the electron's": "HSE06, DD-r²SCAN, HISS and r²SCAN"}, "the_electron's_capture_is": {"inverted": "HSE06, DD-r²SCAN and r²SCAN", "not inverted": "HISS"}, "the_hole's_capture_is": {"inverted": "HSE06, DD-r²SCAN, HISS and r²SCAN"}, "range_of_λ_among_the_hybrids_as_percent_of_its_mean": 11}, "atoms_in_HSE06": {"orbital_that_takes_the_carrier": "By Löwdin's projections at x = 0.5 and one k-point, which can make like atoms differ, it has 40% on Mn1 (mostly d) and 8% on Ge2 (mostly p), and 7% on the half of the atoms that is furthest from the defect.", "bonds_and_near_distances_that_change_most_Å_from_+1_to_0": ["Si4–Mn1 2.519 → 2.431", "Si2–Mn1 2.516 → 2.431", "Ge5–Mn1 2.829 → 2.776", "Ge2–Mn1 2.807 → 2.850", "Ge4–Si1 2.472 → 2.437", "Ge1–Si3 2.461 → 2.427"], "columns": "atom | place at x = 0, in Å from the defect's middle | move to x = 1, in Å | moments at x = 0 and 1, in μB", "nearest_atoms": ["Mn1 | 0.00 0.00 0.00 | -0.02 0.02 -0.02 | 3.58 3.26", "Si1 | 1.39 -1.38 1.39 | -0.04 -0.01 0.01 | 0.04 0.01", "Si2 | -1.45 1.45 1.45 | 0.01 -0.06 -0.06 | 0.04 0.01", "Si3 | 1.45 1.45 -1.45 | -0.01 0.03 -0.03 | 0.04 0.02", "Si4 | -1.45 -1.45 -1.46 | 0.01 0.05 0.06 | 0.04 0.01", "Ge1 | -0.02 2.81 -0.02 | 0.02 -0.01 -0.02 | 0.03 0.00", "Ge2 | -2.81 0.02 -0.02 | -0.07 0.00 0.00 | 0.03 -0.03", "Ge3 | -0.02 0.02 -2.81 | 0.02 0.02 0.01 | 0.03 0.00", "Ge4 | -0.03 -2.83 -0.03 | 0.01 0.00 0.02 | 0.00 -0.03", "Ge5 | 2.83 0.03 -0.03 | -0.07 0.01 -0.01 | 0.00 0.00", "Ge6 | -0.03 0.03 2.83 | 0.01 -0.01 0.00 | 0.00 -0.03"]}, "curves_in_HSE06": {"columns": "x | Q in u½Å | the cell's energy in eV above its own minimum, of Mn_i(+1) | of Mn_i(0). Brackets mark a point that the curve leaves out, as one charge's electrons are changing their state there or before it, and a dash one that wasn't obtained.", "points": ["-5.49 | -8.88 | 2.577 | –", "-3.96 | -6.40 | 1.384 | –", "-2.57 | -4.16 | 0.597 | –", "-1.26 | -2.03 | 0.142 | (0.242)", "0.00 | 0.00 | 0.000 | 0.081", "0.25 | 0.40 | 0.005 | 0.048", "0.50 | 0.81 | 0.022 | 0.022", "0.75 | 1.21 | 0.050 | 0.006", "1.00 | 1.62 | 0.089 | 0.000", "2.26 | 3.66 | (0.366) | 0.165", "3.36 | 5.43 | – | 0.630", "4.42 | 7.15 | – | 1.425", "5.48 | 8.86 | – | 2.627"]}, "host_crystal": {"primitive_cell_Å": ["2.7734 -2.7734 0.0000", "-2.7734 0.0000 -2.7734", "2.7734 2.7734 0.0000"], "supercell_matrix": [[3, 6, 3], [3, 0, 3], [3, 0, -3]], "nearest_image_Å": 16.6, "means_over_directions_in_HSE06": {"optical_permittivity": 12.37, "static_permittivity": 12.4}, "masses_of_one_band_and_valley_in_HSE06": {"electron": {"density_of_states": 0.33, "harmonic_mean": 0.26}, "hole": {"density_of_states": 0.46, "harmonic_mean": 0.16}}}, "notes_on_the_results": {"notes_with_values_in_HSE06_unless_they_name_another_method": ["In the search for starts Mn_i(0) had another spin within 0.1 eV, so its spin is undecided.", "In HISS the level lies outside the gap, so one of the two charges would give up its carrier to a band.", "In HISS and r²SCAN the carrier changes its orbital on the defect between the minima. The curves keep to one orbital, so barriers beyond that change are less sure."]}, "run_times": ["HSE06 relaxation and search for lower electronic states in our DFT code, 3 runs (217 atoms): 93 to 116 s each on one H200.", "HSE06 in our DFT code: both charges' relaxations, the points of both curves, and the searches for lower electronic states (217 atoms): 800 s on one H200.", "HSE06 relaxation of the perfect supercell, and band edges in the primitive cell, in our DFT code (216 atoms): 20 s on one H200.", "HSE06 electron–phonon couplings with the band edges in our DFT code (217 atoms): 493 s on one H200.", "DD-r²SCAN in our DFT code: both charges' relaxations, the points of both curves, and the searches for lower electronic states (217 atoms): 1,146 s on one H200.", "DD-r²SCAN relaxation of the perfect supercell, and band edges in the primitive cell, in our DFT code (216 atoms): 28 s on one H100.", "HISS in our DFT code: both charges' relaxations, the points of both curves, and the searches for lower electronic states (217 atoms): 871 s on one H200.", "HISS relaxation of the perfect supercell, and band edges in the primitive cell, in our DFT code (216 atoms): 24 s on one H200.", "r²SCAN in our DFT code: both charges' relaxations, the points of both curves, and the searches for lower electronic states (217 atoms): 4,692 s on 32 vCPUs (AMD EPYC).", "r²SCAN relaxation of the perfect supercell, and band edges in the primitive cell, in our DFT code (216 atoms): 160 s on 32 vCPUs (Intel Xeon)."]}